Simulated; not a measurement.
{"formula": "Na2SbAsTe4", "space_group": "P2/m", "property": "electric field gradients and quadrupole couplings", "method": {"name": "r²SCAN+rVV10", "program": "dft", "known_error": "In our tests on 74 crystals, 83 quadrupole couplings of various elements lay typically 10% from the measured ones, and within 25% four times in five, though small ones can be far off."}, "notes": ["The gradients are for atoms at rest. Vzz is the tensor's principal value of largest size. A coupling is the size of eQVzz/h, for the isotope's tabulated quadrupole moment Q (Stone, IAEA, INDC(NDS)-0833, 2021). A site's number counts its element's sites in the structure's order.", "Spin–orbit coupling is left out, which can move the gradients at and beside Sb and Te. In our tests it moved some heavy elements' by next to nothing, and Bi's in Bi₂Se₃ by over half.", "The remaining notes are on the crystal's structure and ground state.", "Without spin–orbit coupling, a narrow gap in r²SCAN+rVV10 of a compound of Sb, Te, Hg or Tl can be too wide as well as too narrow."], "caution": "Some of these results are doubtful; see the notes after them.", "structure": {"cell": {"a": 7.426, "b": 4.275, "c": 7.879, "beta": 108.19}, "sites": [["Na", "1a", 0, 0, 0], ["Na", "1e", 0.5, 0.5, 0], ["Sb", "1f", 0, 0.5, 0.5], ["As", "1g", 0.5, 0, 0.5], ["Te", "2m", 0.256, 0, 0.7291], ["Te", "2n", 0.2724, 0.5, 0.2791]], "relaxed_in": "r²SCAN+rVV10", "starting_structure": "a calculated one from the Alexandria database"}, "values": {"sites": {"Na1": {"Vzz_1e21_V_per_m2": -0.195, "asymmetry": 0.32, "isotope": "23Na", "quadrupole_coupling_size_MHz": 0.491, "highest_NQR_line_MHz": 0.249}, "Na2": {"Vzz_1e21_V_per_m2": -0.28, "asymmetry": 0.26, "isotope": "23Na", "quadrupole_coupling_size_MHz": 0.698, "highest_NQR_line_MHz": 0.353}, "Sb": {"Vzz_1e21_V_per_m2": 1.95, "asymmetry": 0.53, "isotope": "121Sb", "quadrupole_coupling_size_MHz": 25.6, "highest_NQR_line_MHz": 7.32}, "As": {"Vzz_1e21_V_per_m2": -1.15, "asymmetry": 0.29, "Vzz_axis": "at 56° to its shortest bond (to Te)", "isotope": "75As", "quadrupole_coupling_size_MHz": 8.68, "highest_NQR_line_MHz": 4.4}, "Te1": {"Vzz_1e21_V_per_m2": 7.6, "asymmetry": 0.28}, "Te2": {"Vzz_1e21_V_per_m2": -7.76, "asymmetry": 0.94}}}, "ground_state": {"method": "r²SCAN+rVV10", "program": "dft", "energy_above_hull_meV_per_atom": 30, "magnetic_order": "none"}, "notes_on_the_results": {"notes": ["By Löwdin's projections, As's p orbital along the axis of Vzz holds 0.97 electrons, and the two across it 0.95 each on average. These counts move charge from anions to cations, so they compare only between sites with like neighbours, and to about 0.03 electron. In our tests an imbalance of under 0.2 electron followed the gradient poorly.", "Where the asymmetry is near 1, Vzz's sign and axis say little."]}, "run_times": {"this_property": ["r²SCAN+rVV10 single point with electric field gradients (8 atoms, 168 k-points): 19 s on 4 vCPUs (Intel Xeon).", "r²SCAN+rVV10 single point (8 atoms, 168 k-points): 23 s on 4 vCPUs (Intel Xeon).", "Together these used 2.8 vCPU-minutes."]}}